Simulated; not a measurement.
{"formula": "MgTe", "space_group": "P6_3mc", "property": "the gap in a hybrid that is tuned to an exact condition in this crystal", "method": {"name": "an optimally tuned hybrid, starting from the crystal as relaxed in r²SCAN+rVV10", "program": "Our DFT code; Quantum ESPRESSO 7.5 and the patched development version 8.0dev_s227 for the tuning; Wannier90 4.0.3", "run_in": "an optimally tuned hybrid with spin–orbit coupling", "in_general": "It is a PBE-based variant of Wing et al.'s hybrid (arXiv:2012.03278). Exact exchange has a share 1/ε∞ at long range. At short range it is tuned until removing an electron from a valence Wannier function costs its level's depth. Elements beyond Ni bring spin–orbit coupling. On 16 simple solids' measured cells, ours missed measured gaps by 0.13 eV on average, 0.4 at worst, allowing for omitted zero-point motion. Quantum ESPRESSO gives the energies, Wannier90 the function, pydefect the images' term and our DFT code the bands. Our own scripts find the share and the function's level and spread, and take spin–orbit coupling and off-mesh edges from a simpler hybrid.", "caveats": ["With r²SCAN's permittivity in place of a hybrid's, this version's gaps lay 0.1 eV under the published method's on average in 16 solids, and 0.3 eV under at most."]}, "notes": ["The crystal as relaxed in r²SCAN+rVV10 was calculated, with no atom moved, in a hybrid based on PBE whose share of exact exchange changes smoothly with the distance between electrons, from one value to another, and is half-way at 1.3 Å. That distance, set by a range parameter of 0.2 per bohr, is held fixed. Quantum ESPRESSO and Wannier90 tuned the share, and our DFT code gave the bands.", "The share at short range was tuned on a Wannier function of the topmost isolated valence bands (3 per formula unit), the one whose mean level was highest in a first trial. Its centre is at Te, and its spread is 2.90 Å²."], "structure": {"cell": {"a": 4.559, "c": 7.426}, "sites": [["Mg", "2b", "1/3", "2/3", 0], ["Te", "2b", "1/3", "2/3", 0.3762]], "relaxed_in": "r²SCAN+rVV10", "starting_structure": "a measured one from the Crystallography Open Database"}, "values": {"band_gap_by_the_optimally_tuned_hybrid_in_eV": 3.98, "excess_of_the_least_direct_gap_over_the_band_gap_by_the_optimally_tuned_hybrid_in_eV": 0, "tuned_share_of_exact_exchange_at_short_range_in_%": 43.2, "spread_of_the_Wannier_function_that_it's_tuned_on_in_Å²": 2.9}, "notes_on_the_results": {"notes": ["At long range the share is 20.2%, the inverse of the electronic permittivity, which by perturbation theory in r²SCAN is 4.96, the mean of the principal values 4.92, 4.92 and 5.02.", "In exact theory, taking an electron out of the highest filled level costs just that level's depth. A solid's bands are too spread out to show whether a hybrid obeys this, so it is asked of the function. In a cell of 32 atoms, with 0.41 eV added for the hole's periodic images, taking the electron out cost 0.21 eV more than the depth at a share of 28%, and 0.04 eV more than the depth at a share of 40%. A straight line through those gives the tuned share, 43.2%. An error of a tenth in the images' term would move that by 3.0 points.", "Band gap in the tuned hybrid, with spin–orbit coupling: 3.98 eV, direct, at Γ. Without the coupling the band gap is 4.28 eV."]}, "run_times": {"this_calculation": ["Our DFT code, r²SCAN DFPT permittivity and Born charges with their ground state (4 atoms, 75 k-points, 600-point k-mesh for the field's response in a reduced basis): 2.5 min on 4 vCPUs (Intel Xeon).", "pydefect, image-charge correction: 2 s on 4 vCPUs (Intel Xeon).", "Our DFT code, PBE-based global hybrid single point with band energies (4 atoms, 48 k-points, bands at 4 k-points): 11 s on 16 vCPUs (Intel Xeon).", "Our DFT code, range-separated hybrid single point (4 atoms, 48 k-points): 7 s on 16 vCPUs (AMD EPYC).", "Our DFT code, r²SCAN+SOC single point with band energies (4 atoms, 75 k-points, with a search for the band edges over many further k-points): 32 s on 16 vCPUs (AMD EPYC).", "Our DFT code, PBE-based global hybrid+SOC single point (4 atoms, 48 k-points): 24 s on 16 vCPUs (AMD EPYC)."]}}